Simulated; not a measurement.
{"material": "TiAl(101) on RuO₂(100) (rutile structure)", "family": "metal films on ceramics with which they would react", "design": {"metal": "TiAl(101)", "substrate": "RuO2(100)"}, "interface": "TiAl(101) on RuO₂(100) (rutile structure)", "metal_structure": "L1₀", "model": "A clean film on a clean face, at 0 K. It is strained to a common cell with at least six of its atoms to a layer, and never to a smaller one or a multiple of that, even where the two lattices match, so it usually meets the face at many different sites. The work of adhesion is the work to part them, or twice the metal's surface energy if that is less. The contact angle follows from it by the Young–Dupré equation.", "method": "r²SCAN+rVV10 with PAW at 450 eV, in the DFT code. The learned potential PET-MAD searched for the face's reconstruction and the film's placing, and DFT relaxed the lowest that it found, with the ceramic's lower half held and the film's outer layers rigid. There is no dipole correction. Each material's crystal and surface energy, and an insulator's band edges, were calculated once beforehand, and aren't among this design's timed runs.", "check_against_measurements": {"summary": "This method failed its check. On 45 pairs that would react, changes in the work of adhesion were 1.3 J/m² from those of liquid drops, mostly read at second hand, where 0.45 was allowed and predicting none gives 0.94. Under half of the large changes had the right sign. The drops' works were divided by 0.78, for temperature. A real drop lies on the products of its reaction, while this film lies on the unreacted crystal. The angle was not scored, and the height and any barrier are unchecked.", "properties": {}}, "warnings": ["The film is perfectly ordered, and none of its elements is let gather at a face. Its contact angle is only formal."], "caution": "Some of these results are doubtful; see the notes after them.", "work_of_adhesion_J_per_m2": 4.09, "work_to_part_J_per_m2": 6.04, "work_to_part_before_sides_relax_J_per_m2": 14.43, "work_to_part_by_PET_MAD_J_per_m2": 5.48, "given_back_as_sides_relax_J_per_m2": {"film": 3.19, "ceramic": 5.2}, "contact_angle_degrees": 0, "metal_surface_energy_J_per_m2": 2.05, "ceramic_surface_energy_mean_of_both_faces_J_per_m2": 2.04, "first_layer_above_highest_ceramic_atom_angstrom": -0.21, "first_layer_to_nearest_ceramic_atom": {"Al–O": {"least_angstrom": 1.77, "mean_angstrom": 2.09, "film_atoms": 5, "film_atoms_near_the_least": 4, "near_means_within_angstrom": 0.35}, "Al–Ru": {"least_angstrom": 2.46, "mean_angstrom": 2.64, "film_atoms": 5, "film_atoms_near_the_least": 4, "near_means_within_angstrom": 0.35}, "Ti–O": {"least_angstrom": 1.88, "mean_angstrom": 1.91, "film_atoms": 5, "film_atoms_near_the_least": 5, "near_means_within_angstrom": 0.35}, "Ti–Ru": {"least_angstrom": 2.28, "mean_angstrom": 2.44, "film_atoms": 5, "film_atoms_near_the_least": 5, "near_means_within_angstrom": 0.35}}, "in_the_top_angstrom_of_a_cell_of_the_bare_face": "1 O and 1 Ru", "area_angstrom2": 69.3, "film_principal_strains": [0.034, -0.0313], "angle_as_laid_between_film_shortest_in_plane_bond_and_face_shortest_repeat_degrees": 77.0, "k_mesh": [4, 3, 1], "crystals": ["RuO₂ is indexed in P42/mnm, with a = 4.467 Å, c = 3.104 Å, as DFT relaxed it. It started from the Crystallography Open Database's entry 9007541, which PET-MAD relaxed first.", "TiAl is indexed in P4/mmm, with a = 2.806 Å, c = 4.057 Å, as DFT relaxed it. It started from the Materials Project's entry mp-1953, which PET-MAD relaxed first."], "structure_relaxed_by_PET_MAD": {"cell_angstrom": [[-4.467, -6.208, 0.0], [8.934, -3.104, 0.0], [0.0, 0.0, 28.171]], "elements": ["O", "O", "O", "O", "O", "Ru", "Ru", "Ru", "Ru", "Ru", "O", "O", "O", "O", "O", "O", "O", "O", "O", "O", "Ru", "Ru", "Ru", "Ru", "Ru", "O", "O", "O", "O", "O", "O", "O", "O", "O", "O", "Ru", "Ru", "Ru", "Ru", "Ru", "O", "O", "O", "O", "O", "O", "O", "O", "O", "O", "Ru", "Ru", "Ru", "Ru", "Ru", "O", "O", "O", "O", "O", "Ti", "Ti", "Ti", "Ti", "Ti", "Al", "Al", "Al", "Al", "Al", "Ti", "Ti", "Ti", "Ti", "Ti", "Al", "Al", "Al", "Al", "Al", "Ti", "Ti", "Ti", "Ti", "Ti", "Al", "Al", "Al", "Al", "Al", "Ti", "Ti", "Ti", "Ti", "Ti", "Al", "Al", "Al", "Al", "Al"], "positions_angstrom": [[1.615, -6.206, 5.5], [-2.852, -6.206, 5.5], [1.615, -3.102, 5.5], [6.082, -6.206, 5.5], [6.082, -3.102, 5.5], [2.159, -4.654, 6.453], [-2.308, -4.654, 6.453], [2.159, -1.551, 6.453], [6.626, -4.654, 6.453], [2.159, -7.758, 6.453], [3.14, -6.207, 7.292], [-1.327, -6.207, 7.292], [3.14, -3.103, 7.292], [-1.327, -3.103, 7.292], [7.607, -3.103, 7.292], [0.869, -4.655, 7.823], [5.336, -7.759, 7.823], [0.869, -1.552, 7.823], [5.336, -4.655, 7.823], [0.869, -7.759, 7.823], [4.467, -6.207, 8.686], [0.0, -6.207, 8.686], [4.467, -3.104, 8.686], [-0.0, -3.104, 8.686], [4.467, -9.311, 8.686], [3.598, -4.656, 9.564], [-0.869, -4.656, 9.564], [3.598, -1.552, 9.564], [-0.869, -1.552, 9.564], [3.598, -7.76, 9.564], [1.353, -6.222, 10.048], [-3.087, -6.207, 10.111], [1.369, -3.066, 10.038], [5.834, -6.223, 10.082], [5.816, -3.129, 10.12], [2.19, -4.65, 10.838], [-2.2, -4.633, 10.956], [2.25, -1.557, 10.948], [6.735, -4.717, 10.946], [2.243, -7.741, 10.915], [3.02, -6.121, 12.043], [-1.417, -6.218, 12.146], [3.07, -3.174, 12.073], [-1.229, -3.094, 11.771], [7.594, -3.119, 11.882], [0.779, -4.656, 12.429], [5.333, -7.698, 12.5], [1.024, -1.604, 12.403], [5.698, -4.858, 12.754], [1.003, -7.738, 12.504], [4.491, -6.214, 13.534], [0.24, -6.31, 13.636], [4.141, -2.574, 13.689], [0.007, -2.872, 13.37], [9.069, -3.308, 13.411], [3.789, -4.471, 14.67], [-1.563, -3.596, 14.505], [3.341, 0.338, 15.172], [-2.348, -0.701, 15.261], [3.187, -7.907, 14.247], [3.658, -8.94, 15.779], [1.839, -9.368, 13.392], [6.736, -8.373, 13.612], [-2.02, -10.858, 13.269], [0.02, -4.335, 15.531], [-3.469, -7.924, 15.44], [2.539, -11.669, 15.743], [-0.797, -7.552, 15.787], [4.308, -5.675, 15.949], [1.878, -6.888, 15.484], [-4.75, -8.984, 17.983], [5.955, -6.541, 18.018], [-2.068, -8.426, 17.999], [3.3, -7.168, 17.999], [0.679, -7.771, 18.067], [5.167, -9.321, 18.046], [2.438, -9.946, 18.132], [-1.1, -5.596, 18.039], [-0.233, -10.494, 18.167], [1.552, -4.973, 17.956], [4.004, -10.526, 20.363], [1.324, -11.147, 20.363], [-2.249, -6.802, 20.363], [3.111, -5.56, 20.363], [0.431, -6.181, 20.363], [4.898, -7.733, 20.363], [2.218, -8.354, 20.363], [-1.356, -4.009, 20.363], [-0.462, -8.975, 20.363], [-3.143, -9.595, 20.363], [3.715, -8.919, 22.671], [1.035, -9.54, 22.671], [6.396, -8.299, 22.671], [-1.645, -10.161, 22.671], [0.142, -4.574, 22.671], [-3.432, -7.988, 22.671], [2.822, -11.713, 22.671], [-0.752, -7.368, 22.671], [4.609, -6.126, 22.671], [1.929, -6.747, 22.671]]}, "structure_relaxed_by_DFT": {"cell_angstrom": [[-4.467, -6.208, 0.0], [8.934, -3.104, 0.0], [0.0, 0.0, 28.171]], "elements": ["O", "O", "O", "O", "O", "Ru", "Ru", "Ru", "Ru", "Ru", "O", "O", "O", "O", "O", "O", "O", "O", "O", "O", "Ru", "Ru", "Ru", "Ru", "Ru", "O", "O", "O", "O", "O", "O", "O", "O", "O", "O", "Ru", "Ru", "Ru", "Ru", "Ru", "O", "O", "O", "O", "O", "O", "O", "O", "O", "O", "Ru", "Ru", "Ru", "Ru", "Ru", "O", "O", "O", "O", "O", "Ti", "Ti", "Ti", "Ti", "Ti", "Al", "Al", "Al", "Al", "Al", "Ti", "Ti", "Ti", "Ti", "Ti", "Al", "Al", "Al", "Al", "Al", "Ti", "Ti", "Ti", "Ti", "Ti", "Al", "Al", "Al", "Al", "Al", "Ti", "Ti", "Ti", "Ti", "Ti", "Al", "Al", "Al", "Al", "Al"], "positions_angstrom": [[1.615, -6.206, 5.5], [-2.852, -6.206, 5.5], [1.615, -3.102, 5.5], [6.082, -6.206, 5.5], [6.082, -3.102, 5.5], [2.159, -4.654, 6.453], [-2.308, -4.654, 6.453], [2.159, -1.551, 6.453], [6.626, -4.654, 6.453], [2.159, -7.758, 6.453], [3.14, -6.207, 7.292], [-1.327, -6.207, 7.292], [3.14, -3.103, 7.292], [-1.327, -3.103, 7.292], [7.607, -3.103, 7.292], [0.869, -4.655, 7.823], [5.336, -7.759, 7.823], [0.869, -1.552, 7.823], [5.336, -4.655, 7.823], [0.869, -7.759, 7.823], [4.467, -6.207, 8.686], [0.0, -6.207, 8.686], [4.467, -3.104, 8.686], [0.0, -3.104, 8.686], [4.467, -9.311, 8.686], [3.598, -4.656, 9.564], [-0.869, -4.656, 9.564], [3.598, -1.552, 9.564], [-0.869, -1.552, 9.564], [3.598, -7.76, 9.564], [1.361, -6.236, 10.027], [-3.104, -6.207, 10.099], [1.368, -3.088, 10.02], [5.823, -6.219, 10.056], [5.82, -3.11, 10.086], [2.182, -4.663, 10.813], [-2.228, -4.629, 10.926], [2.224, -1.568, 10.93], [6.711, -4.695, 10.914], [2.235, -7.747, 10.909], [2.976, -6.144, 12.058], [-1.432, -6.225, 12.073], [3.03, -3.172, 12.047], [-1.311, -3.081, 11.739], [7.588, -3.125, 11.875], [0.758, -4.668, 12.348], [5.351, -7.682, 12.504], [1.022, -1.65, 12.399], [5.605, -4.76, 12.632], [0.951, -7.725, 12.456], [4.487, -6.157, 13.45], [0.257, -6.236, 13.631], [4.153, -2.532, 13.656], [0.008, -2.97, 13.368], [9.093, -3.329, 13.382], [3.764, -4.444, 14.654], [-1.621, -3.632, 14.45], [3.336, 0.302, 15.175], [-2.296, -0.756, 15.176], [3.193, -7.928, 14.202], [3.718, -9.011, 15.697], [1.852, -9.388, 13.368], [6.754, -8.474, 13.573], [-2.027, -10.822, 13.244], [0.006, -4.348, 15.489], [-3.439, -8.001, 15.404], [2.461, -11.728, 15.713], [-0.797, -7.606, 15.791], [4.219, -5.674, 15.908], [1.852, -6.993, 15.421], [-4.806, -8.964, 17.954], [5.881, -6.512, 17.993], [-2.12, -8.385, 17.993], [3.223, -7.154, 17.961], [0.609, -7.748, 18.095], [5.093, -9.303, 18.047], [2.384, -9.922, 18.07], [-1.167, -5.563, 18.004], [-0.294, -10.466, 18.12], [1.498, -4.944, 17.958], [3.94, -10.485, 20.334], [1.26, -11.106, 20.334], [-2.313, -6.76, 20.334], [3.047, -5.519, 20.334], [0.367, -6.14, 20.334], [4.834, -7.692, 20.334], [2.154, -8.312, 20.334], [-1.42, -3.967, 20.334], [-0.527, -8.933, 20.334], [-3.207, -9.554, 20.334], [3.651, -8.878, 22.642], [0.971, -9.499, 22.642], [6.331, -8.257, 22.642], [-1.709, -10.119, 22.642], [0.078, -4.532, 22.642], [-3.496, -7.947, 22.642], [2.758, -11.671, 22.642], [-0.816, -7.326, 22.642], [4.545, -6.084, 22.642], [1.864, -6.705, 22.642]]}, "work_of_adhesion_is_capped": "The calculated work to part is larger than the metal's own work of cohesion, so the work of adhesion is the latter. The work to part is the interface's, and a margin of under about 0.1 J/m² doesn't settle which would break first.", "notes_on_the_results": {"known_limit": "There is no Hubbard U, and no spin unless the metal is a magnet, so the oxide's metal ions at the cut face may be poorly described. ", "warnings": ["This interface has reacted: the film has pulled 1 O out of place, breaking each one's shortest bond to the ceramic. So these works are not those of an intact interface.", "The first layer has been pulled out of shape. For 3 of its 5 Ti, the nearest atom of the film's other layers is 4.55 to 4.82 Å away, against 2.81 Å as it was laid. Parting the film just behind that layer wasn't calculated.", "The ceramic's top, from which the height is taken, is at its highest O, and 1.05 Å above the bare face's. Of the atoms in its outer 1 Å, 4 of 5 O have risen by 0.33 to 1.05 Å and 5 of 5 Ru have risen by 0.20 to 0.49 Å. The rest have kept their heights within 0.1 Å.", "Relaxed from where they part, the two sides would give 6.52 J/m². The work to part is less, since a side lies lower when it's relaxed as it was first made.", "In every placing that PET-MAD tried, some atom left its layer, so this interface is not abrupt.", "By PET-MAD's energies of known phases, these two would react, by 1.54 eV an atom. This is their contact before any new phase has grown."]}, "run_times": ["search of a film's placings with PET-MAD (100 atoms): 111 s on 16 vCPUs (Intel Xeon).", "r²SCAN+rVV10 relaxation of a slab, 7 runs (40 to 100 atoms): 27 to 937 s each on 16 vCPUs (AMD EPYC, Intel Xeon)."]}